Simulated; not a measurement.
{"formula": "LiHgPd2F8", "space_group": "C2/m", "property": "refractive index and optical absorption", "method": {"name": "r²SCAN by independent particles, moved to HSE06's gap, without excitons, local fields, phonons or spin–orbit coupling", "program": "dft", "known_error": "We have no test on magnets, and in our tests on 54 other crystals with direct gaps over 1.2 eV, it missed the refractive index measured below the gap by 3% on average."}, "notes": ["In a magnet one shift for all transitions is crude, and those within an ion's own shell, which colour many such crystals, are missing. If p, d or f levels of Hg form a band edge, spin–orbit coupling mixes them, which can brighten a weak or forbidden transition, though not one that parity forbids, and can shrink the spread between polarisations.", "Spin–orbit coupling, which is left out, may change the gap and this spectrum.", "The onsets share the error of HSE06's gap. In our one test on a magnet of a 4d or 5d metal HSE06's gap was about 2 eV wider than the measured one, and in 44 magnetic insulators of 3d metals it missed by 0.7 eV on average.", "The remaining notes are on the crystal's structure and ground state.", "r²SCAN can choose the wrong magnetic order, or give one to a crystal that really has none."], "caution": "Some of these results are doubtful; see the notes after them.", "structure": {"cell": {"a": 6.908, "b": 6.549, "c": 7.109, "beta": 94.3}, "sites": [["Li", "2a", 0, 0, 0], ["Hg", "2c", 0, 0, 0.5], ["Pd", "4i", 0.4899, 0, 0.2347], ["F", "4i", 0.2973, 0, 0.0184], ["F", "4i", 0.3269, 0, 0.5346], ["F", "8j", 0.0071, 0.1998, 0.7702]], "relaxed_in": "r²SCAN", "starting_structure": "a calculated one from the Alexandria database"}, "values": {"refractive_index_at_long_wavelengths": 2.88, "electronic_permittivity": 10.1, "refractive_index_at_589_nm": 1.69, "refractive_index_at_589_nm_by_polarisation": {"at 16° from c": 1.19, "at 38° from a": 1.9, "at 33° from b": 1.97}, "birefringence_at_long_wavelengths": 2.912, "birefringence_at_589_nm": 0.781, "abbe_number": null, "onset_of_direct_absorption_at_1_per_μm_eV": 0.48, "onset_above_band_gap_eV": 0.0, "onset_of_direct_absorption_at_10_per_μm_eV": 0.5, "direct_absorption_at_589_nm_per_μm": 13, "efficiency_of_an_ideal_solar_cell_0.5_μm_thick_by_direct_absorption_percent": 11.6}, "ground_state": {"method": "r²SCAN", "program": "dft", "energy_above_hull_meV_per_atom": 60, "magnetic_order": "antiferromagnetic", "kind_of_order_is_decided_in_this_method": false}, "notes_on_the_results": {"notes": ["Every transition is moved up by 0.22 eV, which makes the least direct gap 0.48 eV, as in HSE06. That is also its band gap.", "The transition across r²SCAN's least direct gap is weak: its Kane energy 2|p|²/m is 0.09 eV, as a mean over polarisations. No transition at that point up to 3.0 eV higher has a mean Kane energy of 1 eV. But absorption is strong just above that gap, so the transition across the least direct gap doesn't describe the edge.", "Some polarisation reaches 1 per μm at 0.48 eV, and each has done so by 1.36 eV. But they don't all reach it at once until 1.61 eV.", "Up to 7 eV, the mean ε₂, smoothed by 0.1 eV, has 6 peaks, of which the lowest in energy and the most prominent are 18 at 0.5 eV, 2.2 at 1.9 eV, 1.9 at 4.4 eV and 4.0 at 6.2 eV.", "Light of 589 nm lies above the direct gap, so the index there is the real part of a complex one, which we haven't tested and which can change fast with the wavelength. The mean index doesn't rise from 656 nm to 486, where it is 2.04 and 1.67, so it has no Abbe number.", "The mean indices, the absorption, its onsets and the efficiency are from n and k averaged over the three principal polarisations, whose permittivities are the eigenvalues of the complex tensor. The electronic permittivity is the mean of those eigenvalues in the static limit, and so needn't be the mean index squared. At 589 nm the three polarisations have indices of 1.21, 1.89 and 1.97, and coefficients 4πk/λ of 33, 3.0 and 2.0 per μm. The principal polarisations aren't all linear here, so their indices differ from those of linear ones, which give the birefringence. The onsets that are given for single polarisations are for linear ones, which needn't be these. Where the polarisations differ much, a real film or powder can be far from their mean, depending on its grains' size and orientation. Strong transitions at lower photon energies push at least one polarisation's ε₁ near or below zero there. Local fields and those transitions' lifetimes would move and weaken that resonance, so the values at this wavelength are only rough.", "Sunlight (AM1.5G) offers 66.8 mA/cm² above the band gap of 0.48 eV, of which a film 500 nm thick on a mirror, with no reflection at its front, absorbs 56.8. With only the radiative loss of a perfect absorber with that gap, a film's efficiency would be 11.6%.", "At photon energies where a polarisation has a negative ε₁ and an ε₂ under 0.05, it reflects light and hardly absorbs it, so its k counts as zero in the absorption, the onsets and the efficiency. That holds for a uniform film, and for these smeared lines, which have no far tails. Lines with tails could absorb much of that light, and so could a film of very fine grains, unless all three ε₁ are negative. Counting that k would raise the efficiency from 11.6 to 13.4%.", "Where absorption is strong near so narrow a direct gap, a small error in that gap changes the index greatly, even at long wavelengths. So the index, the permittivity and any birefringence may be far off.", "The remaining notes are on the crystal's structure and ground state.", "The magnetic order is undecided, since the lowest states are too close to rank with confidence.", "The gap depends on the order: in r²SCAN and on the same k-points, another state, with a net moment of 1.0 μB per formula unit, has a gap that is 0.07 eV narrower.", "Without a U, the gap in r²SCAN of a compound with moments on an open d shell can be several times too narrow."]}, "run_times": {"this_property": ["HSE06 single point with band energies, 3 runs (24 atoms, 30 k-points, spin-polarised): from 64 s to 2.2 min (both of those: bands at 9 k-points) on 16 vCPUs (Intel Xeon), summing to 5.0 min.", "PBEsol+U single point, 2 runs (24 atoms, 8 k-points, spin-polarised): 6 to 17 s each on 4 vCPUs (Intel Xeon).", "PBEsol+U search for the lowest filling of the orbitals (24 atoms, 8 k-points, spin-polarised, light settings): 1.9 min on 4 vCPUs (Intel Xeon).", "r²SCAN single point with independent-particle optics (24 atoms, 128 k-points, 205 bands, k·p interpolation between the k-points, spin-polarised): 2.6 min on 16 vCPUs (Intel Xeon).", "r²SCAN single point with independent-particle optics (24 atoms, 128 k-points, 1 k-point for the optics, 48 empty bands, spin-polarised): 45 s on 16 vCPUs (Intel Xeon).", "Together these used 2.4 vCPU-hours."]}}